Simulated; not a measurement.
{"formula": "NaLi2IBr2", "space_group": "Cmc2_1", "property": "effective masses", "method": {"name": "r²SCAN+rVV10 without spin–orbit coupling or phonons, as the bare bands' conductivity masses, averaged over each edge's carriers at 300 K", "program": "The DFT code and BoltzTraP2 26.3.1", "known_error": "We have no test on bands as narrow as its holes', whose masses depend strongly on the functional, and whose real carriers often hop as small polarons, while in our tests the electrons' masses of 12 semiconductors were 8% off HSE06's."}, "notes": ["A carrier's mass is the harmonic mean over directions.", "The distance to the next band is the least at one k-point, among the states within 0.1 eV of the edge.", "A density-of-states mass gives the effective density of states at 300 K, and can lie under the conductivity mass where a band isn't parabolic.", "Spin–orbit coupling on its heavy atoms can change the masses markedly.", "The remaining notes are on the crystal's structure and ground state.", "The gap of a halide in r²SCAN+rVV10 is typically 25 to 35% too narrow, by our tests.", "With spin–orbit coupling a gap in r²SCAN+rVV10 is usually too narrow, so it needn't be nearer the real one than the gap without."], "values": {"electron_mass_mₑ": 0.38, "electron_masses_by_direction_mₑ": {"along b": 0.37, "along c": 0.38, "along a": 0.4}, "electron_density_of_states_mass_mₑ": 0.37, "effective_density_of_conduction_states_at_300_K_per_cm3": 5.7e+18, "conduction_bottom_at": "Γ", "distance_to_the_next_conduction_band_eV": 1.35, "hole_mass_mₑ": 3.8, "hole_masses_by_direction_mₑ": {"along c": 2.5, "along b": 4.8, "along a": 5.2}, "hole_density_of_states_mass_mₑ": 3.2, "effective_density_of_valence_states_at_300_K_per_cm3": 1.4e+20, "valence_top_at": "Γ", "distance_to_the_next_valence_band_eV": 0.0}, "structure": {"cell": {"a": 14.195, "b": 7.478, "c": 6.582}, "sites": [["Na", "4a", 0, 0.2013, 0], ["Li", "8b", 0.1795, 0.3461, 0.4173], ["I", "4a", 0, 0.2147, 0.5135], ["Br", "8b", 0.1855, 0.338, 0.0372]], "relaxed_in": "r²SCAN+rVV10", "starting_structure": "a calculated one from the Alexandria database"}, "ground_state": {"method": "r²SCAN+rVV10", "program": "dft", "energy_above_hull_meV_per_atom": 42, "magnetic_order": "none"}, "run_times": {"this_property": ["r²SCAN+rVV10 single point with band energies, 6 runs (12 atoms, 36 k-points): from 10 s (bands at 35 k-points) to 26 s (bands at 320 k-points) on 16 vCPUs, summing to 95 s.", "BoltzTraP2, band interpolation and Boltzmann transport (12 atoms, 7 bands, 320 irreducible k-points): 14 s on 4 vCPUs (AMD EPYC).", "Together these used 26 vCPU-minutes."]}}